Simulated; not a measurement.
{"material": "amorphous As₇S₇₃Te₂₀", "family": "infrared chalcogenide glasses", "design": {"base": "S", "second": "As", "second_percent": 7, "third": "Te", "third_percent": 20, "fourth": null, "fourth_percent": 0}, "nominal_atomic_percent": {"As": 7.0, "S": 73.0, "Te": 20.0}, "method": "One cell of this glass. A learned potential (a NEP) made a melt of about 100 atoms at 1400 K. The DFT code then cooled it on r²SCAN+rVV10's own forces, from 1200 to 300 K at 14 K/ps under 0.3 GPa, at Γ, with large-core PAW datasets, a cutoff of 300 eV, a smearing of 0.15 eV, steps of 7 fs and a loose convergence of the electrons. It then relaxed the atoms and the volume at 0 K, with its usual datasets. One cell's values scatter about the glass's. The load was chosen to bring six trial glasses near their measured densities when a learned potential cooled them. So fast a quench leaves more disorder than a real glass has, and the composition may really crystallise or unmix. The DFT code calculated the cells in r²SCAN+rVV10 at Γ, without spin. A cell counts as relaxed if no force is over 0.15 eV/Å. A learned potential proposes how the ions follow a strain or a field, and directions in which it slides are pinned. That can leave one cell's modulus a fifth too high. The moduli are Voigt's averages, an upper bound. Neighbours are counted within 0.4 Å of the sum of their covalent radii but not across four-membered rings, and their means are over the atoms. The mean bond length averages each kind of bond's median. The formation energy is from the elements' crystals, in the same build and at the same cutoff but on their own k-meshes, with no correction. The electrons' responses are plain r²SCAN's. ε∞ and the Born charges are by perturbation theory, on a shifted 2×2×2 mesh. The spectrum is the DFT code's, of independent electrons on a 2×2×2 mesh, with the empty bands raised by HSE06's shift. Tauc's line is fitted where α is 100,000 to 400,000 per cm. The index is at 1550 nm, from that spectrum alone. The index leaves out the defects' absorption, below the Tauc gap or under 0.25 eV in r²SCAN. From that cut up to the foot of the range of Tauc's fit, or to 0.2 eV above the cut if that is higher, ε₂ is capped by a curve of Tauc's form, (1 − cut/E)², which is scaled to meet the spectrum there, so that ε₂ falls to zero with no step. That shape is a choice. The cut, and the share of ε₂ that the cap keeps, are the whole glass's. A nearly gapless cell's index can be a fifth from the others'. In plain r²SCAN this cell's gap is 1.49 eV at Γ, but 1.39 eV on the spectrum's mesh, so a gap at Γ overstates its band gap.", "check_against_measurements": "None of these values has been checked against measurements.", "atoms_in_the_cell": {"As": 6, "S": 72, "Te": 20}, "density_g_per_cm3": 2.987, "mean_coordination": 2.061, "mean_bond_length_angstrom": 2.248, "formation_energy_ev_per_atom": 0.073, "static_dielectric_constant": 6.954, "refractive_index": 2.387, "tauc_gap_ev": 1.757, "electronic_dielectric_constant": 5.815, "hse06_gap_between_levels_at_gamma_ev": 2.041, "failures": ["It gave no elastic constants. They came out unstable, which this method's noise can cause."], "structure_relaxed_by_dft": {"cubic_cell_side_angstrom": 14.346, "positions_angstrom": {"As": [[14.095, 9.821, 0.503], [0.52, 10.697, 6.538], [0.919, 11.219, 9.914], [3.152, 12.471, 7.587], [10.944, 3.437, 5.952], [12.862, 0.711, 13.498]], "S": [[4.819, 0.988, 8.046], [2.256, 14.176, 13.151], [7.162, 11.122, 5.868], [2.653, 7.931, 4.399], [14.279, 5.897, 13.995], [5.651, 7.123, 2.362], [9.896, 8.678, 13.225], [10.328, 12.772, 13.092], [3.179, 6.44, 5.688], [11.393, 14.125, 11.978], [1.063, 5.363, 2.916], [11.202, 8.061, 9.803], [1.477, 8.454, 1.057], [14.222, 5.284, 9.303], [8.59, 14.065, 10.143], [2.94, 11.119, 10.957], [11.724, 11.259, 8.914], [7.242, 12.23, 2.719], [12.698, 5.038, 10.719], [1.182, 13.048, 8.592], [6.729, 0.411, 7.539], [8.968, 13.782, 14.245], [1.67, 2.821, 5.542], [10.967, 9.652, 1.841], [8.453, 10.062, 13.811], [5.781, 4.892, 7.304], [11.086, 4.494, 7.96], [7.236, 4.207, 8.524], [3.912, 4.409, 8.096], [4.198, 10.127, 2.248], [5.8, 4.63, 13.477], [5.346, 3.672, 11.643], [4.58, 2.924, 3.901], [7.6, 5.588, 10.062], [9.049, 5.092, 12.992], [13.819, 12.976, 1.27], [7.394, 7.758, 3.301], [10.297, 7.765, 6.52], [12.305, 14.115, 5.854], [3.368, 6.069, 10.951], [12.405, 4.64, 4.637], [1.598, 7.106, 13.863], [7.258, 13.202, 8.79], [8.021, 2.418, 5.122], [5.754, 0.842, 0.218], [12.181, 2.863, 13.496], [7.185, 10.414, 12.28], [7.672, 2.101, 3.125], [0.785, 3.468, 9.187], [1.419, 9.607, 8.344], [6.589, 12.639, 4.647], [12.611, 8.447, 1.575], [3.105, 6.117, 8.866], [8.924, 4.254, 5.294], [6.896, 7.886, 5.304], [3.595, 1.439, 2.85], [7.649, 3.905, 13.923], [10.714, 8.088, 4.597], [5.057, 8.609, 1.107], [3.587, 0.144, 6.634], [5.573, 8.618, 9.781], [0.312, 11.321, 2.137], [7.574, 1.127, 11.208], [6.162, 3.484, 2.735], [2.239, 4.655, 11.775], [2.644, 2.421, 1.323], [5.779, 9.547, 5.695], [12.38, 1.28, 9.328], [10.702, 10.225, 10.241], [3.563, 2.871, 11.912], [2.381, 11.612, 5.625], [10.524, 11.293, 7.157]], "Te": [[5.535, 8.591, 12.172], [0.385, 8.707, 4.802], [11.511, 13.164, 2.115], [11.13, 10.553, 4.108], [10.673, 2.846, 1.079], [0.502, 0.813, 11.785], [10.272, 2.521, 9.008], [0.518, 3.211, 2.141], [10.154, 13.624, 6.832], [7.788, 7.798, 9.218], [12.845, 6.848, 12.27], [11.77, 0.945, 3.772], [9.378, 6.81, 0.332], [6.784, 13.918, 13.015], [13.906, 2.068, 7.591], [12.425, 8.01, 7.822], [11.334, 5.126, 2.458], [1.113, 5.008, 5.435], [5.176, 12.179, 1.454], [2.217, 11.769, 13.151]]}}, "youngs_modulus_gpa": null, "run_times": ["melt and quench on a learned NEP in LAMMPS, and an anneal on PET-MAD-S 1.6, of which only 4 hot melts are used here, 6 runs (98 to 102 atoms): 1,192 to 1,257 s each on 4 vCPUs (AMD EPYC).", "r²SCAN+rVV10 dynamics in the DFT code, for one of a quench's four stages, 16 runs (98 to 102 atoms): 304 to 578 s each on one H100.", "r²SCAN+rVV10 relaxation, 4 runs (98 to 102 atoms): 137 to 242 s each on 8 vCPUs (AMD EPYC).", "r²SCAN optical spectrum and HSE06 levels in the DFT code, 4 runs (98 to 102 atoms): 72 to 332 s each on 16 vCPUs (AMD EPYC, Intel Xeon).", "r²SCAN+rVV10 elastic constants in the DFT code, with the ions' moves proposed by the learned potential PET-MAD-S 1.6, 3 runs (98 to 102 atoms): 181 to 784 s each on 16 vCPUs (AMD EPYC, Intel Xeon).", "r²SCAN response to a field in the DFT code, 4 runs (98 to 102 atoms): 15 to 18 s each on one H100.", "r²SCAN+rVV10 force constants in the DFT code, along moves proposed by the learned potential PET-MAD-S 1.6, 4 runs (98 to 102 atoms): 103 to 215 s each on 16 vCPUs (AMD EPYC, Intel Xeon).", "elastic constants in the DFT code, with no result: 212 s on 16 vCPUs (AMD EPYC)."]}